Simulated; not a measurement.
{"formula": "YbIn2Se4", "space_group": "Cccm", "property": "band gap", "method": {"name": "HSE06, without phonons or spin–orbit coupling, but for the values that name the coupling", "program": "dft", "known_error": "In our tests on two compounds of divalent ytterbium, HSE06's gap without spin–orbit coupling was 0.3 and 0.85 eV narrower than the measured one."}, "notes": ["HSE06's band edges were sought on its k-mesh, at points where the ground state's bands lie at or near their edges, and where its own levels pointed to a narrower gap. So a place that symmetry doesn't fix is usually taken from those bands, and is only rough.", "The change that spin–orbit coupling makes to the gap is from HSE06 made self-consistent with it.", "HSE06 puts ytterbium's filled 4f levels too high, so a gap that starts from them is too narrow, and far too narrow with the coupling.", "Coordinates of k are in the reciprocal axes of the conventional cell.", "The remaining notes are on the crystal's structure and ground state.", "r²SCAN binds trivalent Yb too weakly, by about 0.6 eV for each Yb atom beyond its usual error, and divalent YbCl₂ by 0.4, in our tests against measurement.", "r²SCAN puts ytterbium's filled 4f states too high, so the real gap may be much wider than r²SCAN's."], "structure": {"cell": {"a": 6.792, "b": 10.431, "c": 10.553}, "sites": [["Yb", "4a", 0, 0, 0.25], ["In", "8l", 0.0049, 0.2808, 0], ["Se", "8k", 0.25, 0.25, 0.1889], ["Se", "8l", 0.2114, 0.936, 0]], "relaxed_in": "r²SCAN+rVV10", "starting_structure": "a calculated one from the Materials Project"}, "values": {"band_gap_eV": 1.41, "gap_type": "indirect, but nearly direct", "valence_top_at": "zone-boundary point k = (0, 0, 0.5)", "conduction_bottom_at": "near k = (0.5, 0, 0)", "least_direct_gap_eV": 1.44, "least_direct_gap_at": "near k = (0.5, 0, 0)", "band_gap_with_spin_orbit_eV": 0.89, "gap_type_with_spin_orbit": "direct, or nearly so", "least_direct_gap_with_spin_orbit_eV": 0.89}, "ground_state": {"method": "r²SCAN+rVV10", "program": "dft", "energy_above_hull_meV_per_atom": 40, "band_gap_eV": 0.06, "band_gap_with_spin_orbit_eV": 0.0, "magnetic_order": "none"}, "run_times": {"this_property": ["HSE06 single point with band energies, 3 runs (14 atoms): from 2.8 min (32 k-points, bands at 3 k-points) to 10 min (63 k-points, bands at 9 k-points) on 16 vCPUs (AMD EPYC), summing to 17 min.", "HSE06+SOC single point with band energies, 2 runs (14 atoms, 32 k-points): 64 min (bands at 1 k-point) and 4.2 h (bands at 5 k-points) on 16 vCPUs (AMD EPYC).", "Together these used 88 vCPU-hours."]}}